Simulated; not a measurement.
{"formula": "Na2SrEuF8", "space_group": "I-4m2", "property": "electric field gradients and quadrupole couplings", "method": {"name": "r²SCAN", "program": "dft", "known_error": "In our tests on 74 crystals, none a known magnet or with a U, 83 quadrupole couplings lay typically 10% from the measured ones, but small ones can be far off, and in four salts with nearly degenerate d orbitals Fe's Mössbauer splittings were mostly 1.6 to 3 times too large."}, "notes": ["The gradients are for atoms at rest. Vzz is the tensor's principal value of largest size. A coupling is the size of eQVzz/h, for the isotope's tabulated quadrupole moment Q (Stone, IAEA, INDC(NDS)-0833, 2021). A site's number counts its element's sites in the structure's order.", "Spin–orbit coupling is left out, which can move the gradients at and beside Eu. In our tests it moved some heavy elements' by next to nothing, and Bi's in Bi₂Se₃ by over half.", "The remaining notes are on the crystal's structure and ground state.", "r²SCAN puts Eu's filled 4f levels too high, which narrows the gap of a compound of divalent Eu or closes it, and its volume can be 5% too small. It also binds trivalent Eu too weakly, by about 0.6 eV for each Eu atom beyond its usual error, in our test against measurement.", "Beside the open 4f shell of trivalent Ce, Eu or Yb, the gap in r²SCAN usually opens at the 4f levels, and was 4 to 8 times too narrow in our tests on five oxides.", "r²SCAN can choose the wrong magnetic order, or give one to a crystal that really has none."], "caution": "Some of these results are doubtful; see the notes after them.", "structure": {"cell": {"a": 5.5, "c": 11.174}, "sites": [["Na", "2a", 0, 0, 0], ["Na", "2c", 0, 0.5, 0.25], ["Sr", "2b", 0, 0, 0.5], ["Eu", "2d", 0, 0.5, 0.75], ["F", "16j", 0.2342, 0.2613, 0.8679]], "relaxed_in": "r²SCAN", "starting_structure": "a calculated one from the Alexandria database"}, "values": {"sites": {"Na1": {"Vzz_1e21_V_per_m2": -0.37, "asymmetry": 0.11, "Vzz_axis": "along c", "isotope": "23Na", "quadrupole_coupling_size_MHz": 0.937, "highest_NQR_line_MHz": 0.469}, "Na2": {"Vzz_1e21_V_per_m2": -0.52, "asymmetry": 0.26, "Vzz_axis": "at right angles to c", "isotope": "23Na", "quadrupole_coupling_size_MHz": 1.31, "highest_NQR_line_MHz": 0.662}, "Sr": {"Vzz_1e21_V_per_m2": -2.12, "asymmetry": 0.89, "isotope": "87Sr", "quadrupole_coupling_size_MHz": 15.6, "highest_NQR_line_MHz": 2.43}, "Eu": {"Vzz_1e21_V_per_m2": null}, "F": {"Vzz_1e21_V_per_m2": 8.07, "asymmetry": 0.12}}}, "ground_state": {"method": "r²SCAN", "program": "dft", "energy_above_hull_meV_per_atom": 16, "magnetic_order": "ferromagnetic", "kind_of_order_is_decided_in_this_method": false}, "notes_on_the_results": {"notes": ["In 10²¹ V/m², Vzz comes out as −8.74 (asymmetry 0.18) at Eu. That isn't given as a value, since the f shell isn't half full, and this calculation can't be relied on for which of its orbitals are filled.", "The gradients are those of the magnetic state, whose order, uneven filling of the orbitals or slight distortion can give a site a gradient or an asymmetry that the structure's symmetry forbids. Where it makes a site's atoms differ, the largest is given. Vzz runs from +4.71 to +8.07 at F. An NQR line leaves out the hyperfine field of that order, which would split it.", "Where the asymmetry is near 1, Vzz's sign and axis say little.", "The remaining notes are on the crystal's structure and ground state.", "Its Eu has a moment of about 6 μB, which marks it as trivalent, or nearly so. The real trivalent ion has no moment in its ground state, since its orbital moment, which is left out here, cancels its spin. r²SCAN also puts its one empty majority-spin 4f level at or just above the Fermi level, which closes any real gap or makes it far too narrow.", "The magnetic order is undecided, since the lowest states are too close to rank with confidence.", "A distortion to a lower symmetry shifts atoms by up to 0.03 Å, which is averaged out in the structure that is given."]}, "run_times": {"this_property": ["r²SCAN single point with electric field gradients, 2 runs (12 atoms, spin-polarised): 82 s (600 k-points) and 2.0 min (1,024 k-points) on 16 vCPUs (Intel Xeon)."]}}